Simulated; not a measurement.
{"formula": "Ba3Si2N4", "space_group": "Imma", "property": "Bader charges", "method": {"name": "r²SCAN, with Bader's analysis of the density", "program": "our DFT code", "known_error": "In our tests on over 100 crystals, our DFT code's and VASP's mean charges of an element differed by 0.01 e in the median, and by about 0.3 e at most, in perchlorates, where our DFT code's match a calculation with all the electrons."}, "notes": ["Sites are numbered by element in the order of the structure's list, and are given only where an element's atoms differ by 0.05 e or more.", "A Bader charge is not an oxidation state: in a salt it's usually smaller, and in an alloy it also counts how the atoms share the space.", "Our own script averages the atoms' charges, and gives any maximum of the density on a bond between two like atoms of a non-metal or metalloid to those atoms.", "Electrons between the atoms, as in an electride, count as an atom's unless the density has a maximum there."], "values": {"mean_charges_e": {"Ba": 1.03, "Si": 3.14, "N": -2.31}, "charges_of_unlike_sites_e": {"Ba1": 0.65, "Ba2": 1.22}, "mean_basin_volumes_Å3": {"Ba": 32.0, "Si": 3.3, "N": 17.4}, "electrons_outside_the_atoms_per_formula_unit": 0.12}, "structure": {"cell": {"a": 5.65, "b": 16.087, "c": 7.677}, "sites": [["Ba", "4e", 0, 0.25, 0.0716], ["Ba", "8h", 0, 0.1067, 0.5658], ["Si", "8h", 0, 0.0353, 0.1388], ["N", "8g", 0.25, 0.0664, 0.25], ["N", "8h", 0, 0.0723, 0.9226]], "relaxed_in": "r²SCAN", "starting_structure": "a calculated one from the Alexandria database"}, "ground_state": {"method": "r²SCAN", "program": "our DFT code", "energy_above_hull_meV_per_atom": 79, "magnetic_order": "none"}, "notes_on_the_results": {"notes": ["The density has maxima away from the nuclei, whose 0.12 electrons per formula unit belong to no atom."]}, "run_times": {"this_property": ["Our DFT code, r²SCAN single point with Bader charges (18 atoms, 243 k-points): 13 s on 16 vCPUs (AMD EPYC)."]}}